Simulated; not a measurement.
{"formula": "CaPd2B", "space_group": "P6_222", "property": "electric field gradients and quadrupole couplings", "method": {"name": "r²SCAN", "program": "our DFT code", "known_error": "In our tests on 74 crystals, 83 quadrupole couplings of various elements lay typically 10% from the measured ones, and within 25% four times in five, though small ones can be far off."}, "notes": ["The gradients are for atoms at rest. Vzz is the tensor's principal value of largest size. A coupling is the size of eQVzz/h, for the isotope's tabulated quadrupole moment Q (Stone, IAEA, INDC(NDS)-0833, 2021).", "The gradient at Pd is what is left of large parts that cancel. In our repeats of gradients over 0.3 × 10²¹ V/m² that passed our other checks, our DFT code's and VASP's sizes differed by over a quarter at 3 of 36 sites of Pd and 12 of 55 of Pt."], "caution": "Some of these results are doubtful; see the notes after them.", "structure": {"cell": {"a": 5.439, "c": 7.597}, "sites": [["Ca", "3c", 0.5, 0, 0], ["Pd", "6i", 0.1475, 0.295, 0], ["B", "3d", 0.5, 0, 0.5]], "relaxed_in": "r²SCAN", "starting_structure": "a calculated one from the Alexandria database"}, "values": {"sites": {"Ca": {"Vzz_1e21_V_per_m2": -0.99, "asymmetry": 0.26, "isotope": "43Ca", "quadrupole_coupling_size_MHz": 0.973, "highest_NQR_line_MHz": 0.207}, "Pd": {"Vzz_1e21_V_per_m2": 6.99, "asymmetry": 0.85, "isotope": "105Pd", "quadrupole_coupling_size_MHz": 112, "highest_NQR_line_MHz": 30.3}, "B": {"Vzz_1e21_V_per_m2": -0.94, "asymmetry": 0.81, "Vzz_axis": "at right angles to c", "isotope": "11B", "quadrupole_coupling_size_MHz": 0.92, "highest_NQR_line_MHz": 0.508}}}, "ground_state": {"method": "r²SCAN", "program": "our DFT code", "energy_above_hull_meV_per_atom": 77, "magnetic_order": "none"}, "notes_on_the_results": {"notes": ["By Löwdin's projections, B's p orbital along the axis of Vzz holds 0.94 electrons, and the two across it 0.80 each on average. These counts move charge from anions to cations, so they compare only between sites with like neighbours, and to about 0.03 electron. In our tests an imbalance of under 0.2 electron followed the gradient poorly.", "At Ca and Pd, a coarser mesh of k-points may change the gradient by up to a quarter, or by 0.04 × 10²¹ V/m² where it is small.", "Where the asymmetry is near 1, Vzz's sign and axis say little."]}, "run_times": {"this_property": ["Our DFT code, r²SCAN single point with electric field gradients (12 atoms, 1,296 k-points): 17 s on 16 vCPUs (AMD EPYC).", "Our DFT code, r²SCAN single point with electric field gradients (12 atoms, 567 k-points): 29 s on 4 vCPUs (Intel Xeon).", "Our DFT code, r²SCAN single point (12 atoms, 567 k-points): 28 s on 4 vCPUs (AMD EPYC).", "Together these used 8.3 vCPU-minutes."]}}